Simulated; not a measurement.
{"formula": "Ni2CrTi3(PO4)6", "space_group": "R3", "property": "refractive index and optical absorption", "method": {"name": "r²SCAN+U by independent particles, moved to HSE06's gap, without excitons, local fields, phonons or spin–orbit coupling", "program": "dft", "known_error": "We have no test on magnets, and in our tests on 54 other crystals with direct gaps over 1.2 eV, it missed the refractive index measured below the gap by 3% on average."}, "notes": ["HSE06 can hold up moments and open a false gap in a compound that is really a metal, as many with one d electron or a mixed valence are.", "The onsets share the error of HSE06's gap. In our tests on 44 magnetic insulators of 3d metals, HSE06 missed the measured gap, mostly an edge of absorption, by 0.7 eV on average, and was usually too wide.", "Coordinates of k are in the reciprocal axes of the conventional cell.", "The remaining notes are on the crystal's structure and ground state.", "In our tests on oxides, the gap in r²SCAN with a U missed measured ones by 0.5 eV on average, and was about as often too wide as too narrow.", "r²SCAN+U can choose the wrong magnetic order, or give one to a crystal that really has none."], "caution": "Some of these results are doubtful; see the notes after them.", "values": {"refractive_index_at_long_wavelengths": 1.89, "electronic_permittivity": 3.58, "refractive_index_at_589_nm": 1.78, "refractive_index_at_589_nm_by_polarisation": {"across c": 1.84, "along c": 1.65}, "birefringence_at_long_wavelengths": 0.206, "birefringence_at_589_nm": 0.189, "abbe_number": null, "onset_of_direct_absorption_at_1_per_μm_eV": 1.45, "onset_above_band_gap_eV": 0.0, "onset_of_direct_absorption_at_10_per_μm_eV": 1.47, "direct_absorption_at_589_nm_per_μm": 0, "efficiency_of_an_ideal_solar_cell_0.5_μm_thick_by_direct_absorption_percent": 11.8}, "structure": {"cell": {"a": 8.557, "c": 20.362}, "sites": [["Ni", "3a", 0, 0, -0.0002], ["Ni", "3a", 0, 0, 0.4987], ["Cr", "3a", 0, 0, 0.6388], ["Ti", "3a", 0, 0, 0.1448], ["Ti", "3a", 0, 0, 0.3579], ["Ti", "3a", 0, 0, 0.8545], ["P", "9b", 0.0037, 0.2946, 0.7476], ["P", "9b", 0.001, 0.7022, 0.2508], ["O", "9b", 0.0056, 0.8001, 0.3127], ["O", "9b", 0.0184, 0.1967, 0.8088], ["O", "9b", 0.0114, 0.8338, 0.9231], ["O", "9b", 0.0218, 0.1901, 0.4261], ["O", "9b", 0.1364, 0.4717, 0.3528], ["O", "9b", 0.1481, 0.677, 0.857], ["O", "9b", 0.1698, 0.4878, 0.7424], ["O", "9b", 0.1688, 0.6837, 0.2393]], "relaxed_in": "r²SCAN+U (U = 2.4 eV on Ni, 1 eV on Cr and 1.4 eV on Ti)", "starting_structure": "a calculated one from the Materials Project"}, "ground_state": {"method": "r²SCAN+U", "program": "dft", "energy_above_hull_meV_per_atom": 16, "magnetic_order": "ferrimagnetic", "kind_of_order_is_decided_in_this_method": false}, "notes_on_the_results": {"notes": ["Every transition is moved up by 0.81 eV, which makes the least direct gap 1.45 eV, as in HSE06. That is also its band gap.", "The transition across r²SCAN+U's least direct gap, at the zone-boundary point k = (0, 0, 1.5), is weak: its Kane energy 2|p|²/m is 0.08 eV, as a mean over polarisations (0.00 across c and 0.24 along c). No transition at that point up to 3.0 eV higher has a mean Kane energy of 1 eV. But absorption is strong just above that gap, so the transition across the least direct gap doesn't describe the edge.", "The polarisations' onsets lie close together: their spread, from where one reaches 1 per μm to where all do, is 0.06 eV.", "Up to 8 eV, the mean ε₂, smoothed by 0.1 eV, has peaks of 2.2 at 1.5 eV, 0.33 at 4.1 eV, 2.7 at 5.1 eV and 2.5 at 7.0 eV.", "The mean index rises by 0.1549 from 656 to 486 nm, for an Abbe number of 5.0, which doesn't count, since the crystal absorbs at or near those wavelengths.", "Sunlight (AM1.5G) offers 30.7 mA/cm² above the band gap of 1.45 eV, of which a film 500 nm thick on a mirror, with no reflection at its front, absorbs 11.3. With only the radiative loss of a perfect absorber with that gap, a film's efficiency would be 11.8%. That is as uncertain as the absorption near the edge.", "The shift exceeds the gap that it corrects, so the strength of the absorption near the edge is uncertain. Where that absorption is strong, the index is uncertain too, even at long wavelengths. In a magnet one shift for all transitions is crude, and those within an ion's own shell, which colour many such crystals, are missing.", "The remaining notes are on the crystal's structure and ground state.", "The lowest calculated mixture of competing phases rests on the fitted energy of Ni, with which that metal's compounds are usually off by 0.1 eV for each of its atoms, and seldom by over 0.3. Alloys and other metal-rich compounds of Ni are left out in r²SCAN+U, and one of them might lower the mixture.", "The magnetic order is undecided, since the lowest states are too close to rank with confidence.", "The gap depends on the order: in r²SCAN+U and on the same k-points, another state, with opposed spins and no net moment, has a gap that is 0.05 eV wider."]}, "run_times": {"this_property": ["HSE06 single point with band energies (36 atoms, 16 k-points, bands at 2 k-points, spin-polarised): 1.8 min on 16 vCPUs (AMD EPYC).", "r²SCAN+U single point with independent-particle optics (36 atoms, 98 k-points, 259 bands, k·p interpolation between the k-points, spin-polarised): 77 s on 16 vCPUs (AMD EPYC).", "r²SCAN+U single point with independent-particle optics (36 atoms, 98 k-points, 1 k-point for the optics, 75 empty bands, spin-polarised): 1.9 min on 16 vCPUs (AMD EPYC).", "Together these used 81 vCPU-minutes."]}}